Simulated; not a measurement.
{"formula": "DyNiSn", "space_group": "Pnma", "property": "electric field gradients and quadrupole couplings", "method": {"name": "r²SCAN", "program": "our DFT code", "known_error": "In our tests on 74 crystals, 83 quadrupole couplings of various elements lay typically 10% from the measured ones, and within 25% four times in five, though small ones can be far off."}, "notes": ["The gradients are for atoms at rest. Vzz is the tensor's principal value of largest size. A coupling is the size of eQVzz/h, for the isotope's tabulated quadrupole moment Q (Stone, IAEA, INDC(NDS)-0833, 2021).", "Spin–orbit coupling is left out, which can move the gradients at and beside Sn. In our tests it moved some heavy elements' by next to nothing, and Bi's in Bi₂Se₃ by over half.", "The gradient at Ni is less sure than the known error says. In our repeats of gradients over 0.3 × 10²¹ V/m² that passed our other checks, our DFT code's and VASP's sizes differed by over a quarter at 17 of 48 sites of Ni and 12 of 44 of Ir, against 4% of all others.", "In our tests on five metals of lanthanides with 4f in the core, each relaxed in both codes, our DFT code's and VASP's gradients at atoms other than the lanthanide and Pt differed by up to a quarter, and small ones and their asymmetries by more.", "Any hyperfine field from the 4f moments of Dy is left out.", "The remaining notes are on the crystal's structure and ground state.", "Dy is calculated as trivalent, with its 4f electrons held in the core, so their moment and levels are left out. Its PAW file is pslibrary's, regenerated with an added f projector that was set by agreement with VASP.", "The ground state's values with spin–orbit coupling are our DFT code's without it, plus the changes that VASP finds in r²SCAN, since our DFT code can't add it with our PAW files that hold 4f electrons in the core."], "caution": "Some of these results are doubtful; see the notes after them.", "structure": {"cell": {"a": 7.116, "b": 4.446, "c": 7.613}, "sites": [["Dy", "4c", -0.0143, 0.25, 0.2027], ["Ni", "4c", 0.1994, 0.25, 0.5843], ["Sn", "4c", 0.31, 0.25, 0.9125]], "relaxed_in": "r²SCAN", "starting_structure": "a measured one from the Crystallography Open Database"}, "values": {"sites": {"Dy": {"Vzz_1e21_V_per_m2": null}, "Ni": {"Vzz_1e21_V_per_m2": 2.13, "asymmetry": 0.97, "isotope": "61Ni", "quadrupole_coupling_size_MHz": 8.35, "highest_NQR_line_MHz": 4.79}, "Sn": {"Vzz_1e21_V_per_m2": 10.1, "asymmetry": 0.09}}}, "ground_state": {"method": "r²SCAN", "program": "our DFT code", "energy_above_hull_meV_per_atom": 0, "magnetic_order_without_4f_moments": "none"}, "notes_on_the_results": {"notes": ["In 10²¹ V/m², Vzz comes out as −3.9 (asymmetry 0.87) at Dy. That isn't given as a value, since the 4f electrons are frozen as a round shell, which leaves out their own gradient.", "By Löwdin's projections, Ni's d orbitals hold 8.90 electrons, and dxy + dx²−y² − (dxz + dyz)/2 − dz² is −0.01, with z along the axis of Vzz. These counts move charge from anions to cations, so they compare only between sites with like neighbours, and to about 0.03 electron. A positive imbalance makes Vzz more positive, but uneven p orbitals, which aren't counted, often outweigh it.", "At Sn, a coarser mesh of k-points may change the gradient by up to a quarter, or by 0.04 × 10²¹ V/m² where it is small.", "Where the asymmetry is near 1, Vzz's sign and axis say little.", "The remaining notes are on the crystal's structure and ground state.", "Learned potentials relaxed some other structures of this formula and put them higher, and DFT didn't calculate them, so one may still be lower."]}, "run_times": {"this_property": ["Our DFT code, r²SCAN single point with electric field gradients, 2 runs (12 atoms): 14 s (400 k-points) and 24 s (792 k-points) on 16 vCPUs (AMD EPYC).", "Our DFT code, r²SCAN single point (12 atoms, 400 k-points): 22 s on 16 vCPUs (AMD EPYC).", "Together these used 16 vCPU-minutes."]}}